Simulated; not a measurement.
{"material": "Pnnm Zr₂Se(010) on Fm-3m CoSi₂(111)", "family": "joints between two conductors", "design": {"substrate": "CoSi2", "film": "Zr2Se", "fit": 1}, "method": "One abrupt interface between two stoichiometric slabs in vacuum, at 0 K, with the film strained to the substrate. Indices are on the axes of each space group's standard setting. Each crystal was relaxed beforehand in r²SCAN+rVV10 in VASP. The learned potential PET-MAD ranked its faces and endings, and with D3 chose the arrangement, and but for magnetic metals and some other magnets set the film's thinning and inner displacements and each slab's far face, which DFT holds as they are. r²SCAN+rVV10 in our DFT code (PAW, 480 eV, dipole correction) relaxed up to 6 Å on each side of the interface, and the same atoms of each slab alone, for up to three pairs of endings. The values are those of the pair with the highest work of separation less the cost of its two cuts, which is the potential's less what the bare slabs gain in DFT.", "check_against_measurements": {"summary": "The works were compared with published values for 30 pairs. The 6 pairs of solid elements, whose values rest on estimated surface energies, were 0.27 J/m² off (root mean square), but the 24 of a metal on a carbide, nitride or boride, mostly measured as liquid drops and then raised by 28% (the median by which the solid metals' calculated surface energies exceed their liquids' measured surface tensions), were 1.3 J/m² too high on average, and their differences hardly beat predicting none (1.15 against 1.26 J/m²). The work functions of 41 faces, nearly all of elements, were 0.31 eV off, and 0.11 eV too low on average. Works between other compounds, and the distance, are unchecked. About a fifth of the library was added after this comparison: most of its magnets, ordered alloys and semimetals, every crystal of over 24 atoms, and those with Pr, Nd or a noble gas.", "properties": {"work of separation": {"bar": "missed, with an error in a change of 1.18 J/m², against a bar of 0.45 and 1.44 for predicting no change", "least_change_taken_as_resolved": "1.45 J/m²"}, "contact potential": {"bar": "missed, with an error in a change of 0.41 eV, against a bar of 0.30 and 0.82 for predicting no change", "least_change_taken_as_resolved": "0.45 eV"}}}, "warnings": ["Only those faces of Zr₂Se that have small cells were tried, so it may have one of lower energy.", "Nothing tests how far the two crystals would react in time, or whether this interface could be grown. Other faces, endings or oxygen contents can give very different values."], "substrate": {"formula": "CoSi2", "space_group": "Fm-3m", "lattice_lengths_A": [5.308, 5.308, 5.308], "face": "(111)", "cells_in_the_ending": 1, "outer_planes_before_relaxing": "Si, Co at 0.8 Å, Si at 1.5 Å", "on_the_relaxed_bare_face": "each element's outermost atom lies at a depth of 0.0 Å for Si and 0.6 Å for Co", "bare_work_function_eV": 5.23}, "film": {"formula": "Zr2Se", "space_group": "Pnnm", "lattice_lengths_A": [12.661, 15.819, 3.618], "face": "(010)", "cells_in_the_ending": 1, "outer_planes_before_relaxing": "ZrSe, Zr₂ at 0.7 Å, ZrSe at 1.4 Å, Se at 2.3 Å", "on_the_relaxed_bare_face": "each element's outermost atom lies at a depth of 0.0 Å for Se and 0.2 Å for Zr", "note": "The lattice lengths are the unstrained crystal's, and the bare levels the strained film's.", "bare_work_function_eV": 3.62}, "fit": "1 cell of Zr₂Se(010) on 4 of CoSi₂(111), with [001] along [10-1], in 48.8 Å² and 84 atoms; the film is strained by +3.7% and +2.7% in the plane and −2.9% along its normal", "values": {"work_of_separation_J_per_m2": 3.32, "shortest_distance_across_A": 2.52, "contact_potential_eV": -1.61}, "standard_errors": {}, "definitions": {"work_of_separation_J_per_m2": "The energy to part the interface into two relaxed slabs, with the film still strained.", "shortest_distance_across_A": "The shortest distance between an atom of the substrate and one of the film.", "contact_potential_eV": "The film's work function less the substrate's, on the bare faces that join."}, "search": ["the learned potential PET-MAD, with D3's dispersion, relaxed 48 placings of 3 pairs of endings, and has a work of separation of 3.35 J/m² for this one", "CoSi₂ ends, before relaxing and in one cell of its face, in Si, Co at 0.8 Å, Si at 1.5 Å", "Zr₂Se ends, before relaxing and in one cell of its face, in ZrSe, Zr₂ at 0.7 Å, ZrSe at 1.4 Å, Se at 2.3 Å"], "other_endings": ["in the same DFT with Zr₂Se ending in Se, Zr at 0.6 Å, Zr₂Se at 1.1 Å, Zr at 2.0 Å, which ranks 0.72 J/m² behind: contact potential −1.42 eV and work of separation 2.61 J/m², with a bare work function of 3.81 eV for Zr₂Se and Se–Si nearest across (its joined cell's furthest atom, of Zr, moved 1.38 Å; less sure, for a rearranged joined cell)", "in the same DFT with Zr₂Se ending in Se, Zr at 0.6 Å, Zr at 1.4 Å, Se at 2.2 Å (the cut goes through a plane of Zr₂, and leaves it partly filled, with Zr), which ranks 1.40 J/m² behind: contact potential −1.66 eV and work of separation 1.84 J/m², with a bare work function of 3.57 eV for Zr₂Se and Se–Co nearest across (its joined cell's furthest atom, of Zr, moved 2.38 Å; less sure, for a rearranged joined cell)"], "bonding": "shortest distance across 2.52 Å (Se–Si, the film's atom first); contacts within 1.17 times their covalent radii and 0.7 Å of both atoms' shortest: Se–Si 2.0 per nm² at 2.52 Å, Zr–Si 24.6 per nm² at 2.61–3.17 Å, Zr–Co 14.3 per nm² at 2.74–3.30 Å", "structure": {"cell_A": [[3.753, 0.0, 0.0], [0.0, 13.002, 0.0], [0.0, 0.0, 40.32]], "symbols": "Si Co Si Si Co Si Si Co Si Si Co Si Si Co Si Si Co Si Si Co Si Si Co Si Si Co Si Si Co Si Si Co Si Si Co Si Si Co Si Si Co Si Si Co Si Si Co Si Se Zr Zr Se Zr Zr Zr Zr Se Zr Zr Se Zr Se Zr Zr Se Zr Se Zr Zr Se Zr Zr Zr Zr Se Zr Zr Se Zr Se Zr Zr Se Zr", "substrate_atoms": 48, "positions_from_the_learned_potential_A": [[3.75, 2.17, 6.93], [3.75, 13.0, 7.55], [1.87, 1.08, 8.33], [3.75, 0.0, 9.85], [1.87, 1.08, 10.62], [3.75, 2.17, 11.39], [1.88, 1.09, 12.91], [3.75, 2.18, 13.67], [3.75, 0.01, 14.37], [3.75, 2.19, 15.94], [3.75, 12.96, 16.64], [1.88, 1.11, 17.22], [1.87, 5.42, 6.93], [1.87, 3.25, 7.55], [3.75, 4.33, 8.33], [1.87, 3.25, 9.85], [3.75, 4.33, 10.62], [1.87, 5.42, 11.39], [3.75, 4.35, 12.92], [1.87, 5.42, 13.71], [1.88, 3.26, 14.44], [1.88, 5.36, 16.01], [1.87, 3.24, 16.78], [3.75, 4.25, 17.66], [3.75, 8.67, 6.93], [3.75, 6.5, 7.55], [1.87, 7.58, 8.33], [3.75, 6.5, 9.85], [1.87, 7.58, 10.62], [3.75, 8.67, 11.39], [1.88, 7.58, 12.92], [3.75, 8.66, 13.71], [3.75, 6.48, 14.47], [0.0, 8.67, 15.93], [3.75, 6.5, 16.77], [1.88, 7.56, 17.22], [1.87, 11.92, 6.93], [1.87, 9.75, 7.55], [3.75, 10.83, 8.33], [1.87, 9.75, 9.85], [3.75, 10.84, 10.62], [1.87, 11.92, 11.39], [3.75, 10.82, 12.91], [1.87, 11.9, 13.66], [1.87, 9.75, 14.44], [1.88, 11.91, 15.88], [1.88, 9.73, 16.85], [3.75, 10.86, 17.28], [3.75, 3.89, 33.39], [3.75, 1.28, 32.55], [1.87, 9.07, 32.3], [3.75, 11.19, 32.38], [3.75, 6.41, 32.27], [1.88, 3.54, 31.41], [1.87, 12.48, 30.78], [0.0, 9.56, 29.94], [0.0, 4.85, 29.78], [1.88, 6.9, 29.95], [3.75, 1.85, 29.46], [3.75, 12.06, 28.76], [1.88, 3.96, 27.99], [1.88, 8.9, 27.91], [3.75, 6.89, 27.35], [1.88, 0.39, 27.21], [0.0, 2.4, 26.64], [0.0, 10.48, 26.56], [1.87, 5.55, 25.76], [1.87, 8.33, 25.1], [0.0, 0.37, 24.65], [1.88, 11.29, 24.7], [1.88, 3.02, 24.65], [3.75, 5.89, 23.82], [3.75, 10.03, 23.04], [1.88, 12.87, 22.2], [1.87, 4.57, 22.19], [3.75, 2.53, 22.23], [1.87, 7.66, 22.12], [1.87, 10.32, 20.95], [3.75, 5.24, 20.26], [3.75, 0.62, 20.22], [1.88, 2.73, 19.49], [3.75, 8.95, 19.09], [1.87, 7.02, 19.64], [1.88, 12.06, 18.83]], "relaxed_positions_A": [[3.75, 2.17, 6.93], [3.75, 13.0, 7.55], [1.87, 1.08, 8.33], [3.75, 0.0, 9.85], [1.87, 1.08, 10.62], [3.75, 2.17, 11.39], [1.87, 1.12, 12.93], [3.75, 2.21, 13.68], [3.75, 0.04, 14.38], [3.75, 2.22, 15.95], [3.75, 12.99, 16.66], [1.87, 1.13, 17.25], [1.87, 5.42, 6.93], [1.87, 3.25, 7.55], [3.75, 4.33, 8.33], [1.87, 3.25, 9.85], [3.75, 4.33, 10.62], [1.87, 5.42, 11.39], [3.75, 4.38, 12.93], [1.87, 5.46, 13.72], [1.87, 3.28, 14.45], [1.87, 5.39, 16.02], [1.87, 3.26, 16.8], [3.75, 4.31, 17.68], [3.75, 8.67, 6.93], [3.75, 6.5, 7.55], [1.87, 7.58, 8.33], [3.75, 6.5, 9.85], [1.87, 7.58, 10.62], [3.75, 8.67, 11.39], [1.87, 7.61, 12.94], [3.75, 8.7, 13.7], [3.75, 6.51, 14.49], [-0.0, 8.71, 15.93], [3.75, 6.55, 16.81], [1.87, 7.62, 17.22], [1.87, 11.92, 6.93], [1.87, 9.75, 7.55], [3.75, 10.83, 8.33], [1.87, 9.75, 9.85], [3.75, 10.84, 10.62], [1.87, 11.92, 11.39], [3.75, 10.85, 12.91], [1.87, 11.93, 13.66], [1.87, 9.78, 14.45], [1.87, 11.93, 15.88], [1.87, 9.77, 16.86], [3.75, 10.89, 17.32], [3.75, 3.94, 33.45], [3.75, 1.33, 32.61], [1.87, 9.12, 32.36], [3.75, 11.24, 32.44], [3.75, 6.46, 32.33], [1.88, 3.59, 31.47], [1.87, 12.54, 30.83], [-0.0, 9.61, 29.99], [0.0, 4.91, 29.83], [1.88, 6.95, 30.0], [3.75, 1.91, 29.52], [3.75, 12.11, 28.82], [1.88, 4.02, 28.05], [1.87, 8.96, 27.97], [3.75, 6.95, 27.4], [1.87, 0.45, 27.27], [-0.0, 2.45, 26.7], [-0.0, 10.53, 26.62], [1.87, 5.6, 25.82], [1.87, 8.39, 25.16], [-0.0, 0.42, 24.7], [1.88, 11.35, 24.76], [1.88, 3.07, 24.71], [3.75, 5.89, 23.87], [3.75, 10.06, 23.09], [1.87, 12.88, 22.27], [1.87, 4.6, 22.26], [3.75, 2.54, 22.25], [1.87, 7.67, 22.14], [1.87, 10.35, 21.0], [3.75, 5.26, 20.32], [3.75, 0.62, 20.29], [1.87, 2.75, 19.49], [3.75, 8.92, 19.1], [1.87, 7.01, 19.66], [1.87, 12.07, 18.86]], "largest_force_eV_per_A": 0.031}, "run_times": ["structure search with the learned potential PET-MAD and D3 (84 atoms): 215 s on 16 vCPUs (AMD EPYC).", "r²SCAN+rVV10 relaxation of a slab in our DFT code, 7 runs (36 to 84 atoms): 43 to 920 s each on 16 vCPUs (Intel Xeon).", "r²SCAN+rVV10 single point of a slab in our DFT code, 7 runs (36 to 84 atoms): 97 to 476 s each on 16 vCPUs (Intel Xeon)."]}